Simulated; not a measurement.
{"formula": "CaZnF4", "space_group": "P2_1/c", "property": "relaxed structure and formation energy", "method": {"name": "r²SCAN", "program": "dft", "known_error": "On oxides and halides in our tests, it missed measured formation enthalpies by 0.07 eV per atom and volumes by 1% on average. Its competing phases and elements may have used any of our builds. Put on one zero, their energies agreed within 0.13 meV per atom in nine of ten, but about one magnetic run in fifty ended in another state."}, "notes": ["A learned potential took the relaxation's first steps, and DFT finished it. No distortion of lower symmetry was looked for, except any that an order of spins or orbitals brings, so the crystal may be unstable against one.", "The hull is built from a list of measured and predicted phases of these elements, in the same method. Most of those were relaxed by a learned potential and then loosely by DFT, which in a few left the potential's cell as it was.", "A label such as F1 counts that element's sites, in the structure's order.", "The formation energy is relative to fcc Ca, hcp Zn and F₂ molecules.", "The gap of a halide in r²SCAN is typically 25 to 35% too narrow, by our tests."], "values": {"formation_energy_eV_per_atom": -3.377, "energy_above_hull_meV_per_atom": 40, "cohesive_energy_eV_per_atom": 4.56, "band_gap_eV": 5.63, "gap_is_direct": false, "least_direct_gap_eV": 5.73, "density_g_per_cm3": 4.06, "volume_Å3_per_atom": 12.38, "magnetic_order": "none", "dimensions_of_bonding": 3, "is_polar": false, "nearest_neighbours_Å": {"Zn–F": 1.94, "Ca–F": 2.21}, "neighbours": {"Ca": "8 F (6 at 2.21 to 2.38 and 2 at 2.80 Å)", "Zn": "6 F (2 at 1.94, 2 at 2.08 and 2 at 2.16 Å) [ZnF₆ octahedron, uneven bonds, angles 81 to 99°]", "F1": "1 Zn at 1.94 Å and 2 Ca at 2.21 and 2.27 Å", "F2": "2 Zn at 2.08 and 2.16 Å (126° apart) and 2 Ca at 2.38 and 2.80 Å"}, "shortest_distances_of_other_pairs_Å": {"Ca–Zn": 3.59, "Ca–Ca": 3.77, "Zn–Zn": 3.77}, "lowest_mixture_of_other_formulas": [{"formula": "CaF2", "space_group": "Fm-3m", "share_of_atoms": 0.5, "formation_energy_eV_per_atom": -4.245, "structure_is_from": "the Materials Project"}, {"formula": "ZnF2", "space_group": "P4_2/mnm", "share_of_atoms": 0.5, "formation_energy_eV_per_atom": -2.591, "structure_is_from": "the Materials Project"}], "energy_above_that_mixture_meV_per_atom": 40}, "measured": ["Measured on CaZnF4 (I41/a): volume 13.00 Å³/atom (diffraction)."], "structure": {"cell": {"a": 5.249, "b": 5.337, "c": 5.318, "beta": 94.48}, "sites": [["Ca", "2a", 0, 0, 0], ["Zn", "2d", 0.5, 0, 0.5], ["F", "4e", 0.1817, 0.1549, 0.3688], ["F", "4e", 0.335, 0.6871, 0.2887]], "relaxed_in": "r²SCAN", "before_relaxation": {"source": "a calculated one from the Alexandria database", "space_group": "P2_1/c", "cell": {"a": 5.335, "b": 5.413, "c": 5.411, "beta": 94.42}, "sites": [["Ca", "2a", 0, 0, 0], ["Zn", "2d", 0.5, 0, 0.5], ["F", "4e", 0.1807, 0.1558, 0.3663], ["F", "4e", 0.3347, 0.6862, 0.2907]]}}, "notes_on_the_results": {"notes": ["Through its 8 F, Ca shares edges with 4 Ca and 4 Zn, and corners with 4 Zn. Through its 6 F, Zn shares edges with 4 Ca, and corners with 4 Ca and 4 Zn (Zn–F–Zn 126°).", "Another structure of this formula, a measured one (COD 1529060) in space group I4_1/a, lies 28 meV per atom below the crystal. That structure has a formation energy of −3.405 eV per atom and 12.7 Å³ per atom, and is listed with 12 atoms in its primitive cell. On its own mesh of k-points, that structure's gap is 6.0 eV in r²SCAN.", "No moments survive from a start with parallel spins.", "The band gap is indirect, from the zone-boundary point k = (0.5, 0, 0) to Γ. The least direct gap lies at Γ. Here k is in the reciprocal axes of the conventional cell."]}, "run_times": {"relaxation_and_ground_state": ["The learned potential PET-MAD, first guess at the structure, which DFT may not use (12 atoms): 11 s on 4 vCPUs (AMD EPYC).", "r²SCAN single point, 2 runs (12 atoms): 9 s (72 k-points, spin-polarised) and 15 s (280 k-points) on 4 vCPUs (AMD EPYC).", "r²SCAN relaxation (12 atoms, 72 k-points, 5 steps): 14 s on 4 vCPUs (AMD EPYC).", "r²SCAN single point with band energies (12 atoms, 72 k-points, bands at 148 k-points): 7 s on 16 vCPUs (AMD EPYC).", "r²SCAN single point with band energies (12 atoms, 72 k-points, bands at 20 k-points): 10 s on 4 vCPUs (AMD EPYC).", "Together these used 5.8 vCPU-minutes."]}}